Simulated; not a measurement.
{"subject": "A step of wet etching: the Si–N bond of Si(NH₂)(OH)₂–NH₂, attacked in water by OH⁻, with 3 further water molecules", "context": "The cluster is a free molecule that stands for one site of silicon nitride, with no lattice to hold it. The etchant is met in TMAH, KOH and ammonia baths. Clusters and etchants are crossed systematically, so this needn't be a workable etch, and one step's rate isn't a film's etch rate.", "cluster_smiles": "N[Si:1](O)(O)[NH2:2]", "etchant_smiles": "[OH-:3]", "numbered_atoms": "1 is the centre, 2 leaves it, and 3 or an atom like it attacks. Protons on N, O, S and halogens are free to move, so the names are of the starting forms.", "total_charge": -1, "method": {"search": "A learned potential (OrbMol-v2), with a correction for the solvent that we fitted to DFT, searched at random for the complexes, intermediates and saddles, with protons passing directly or by way of the other molecules. It kept only paths on which the named etchant breaks the named bond, though a water may bind the centre too, and which leave the cluster's other bonds whole. So an attack by another of the molecules, on another bond or on a capping group may be faster. Most of that search ran on a quicker network that we taught to copy the potential, which then refined the lowest. All structures are closed shells, so no path by way of radicals, or of the solid's own electrons and holes, was searched.", "structures_and_vibrations": "B3LYP-D4 in PySCF, in a C-PCM continuum of water with SMD's radii (but at least 2 Å for metals), then converged the lowest candidates, followed each saddle downhill to both its ends by relaxations in short steps, and gave the vibrations, by differences of its forces. Its basis is def2-SVP on H to F, and def2-TZVP on heavier atoms without the main groups' f functions, with diffuse functions on N, chalcogens and halogens. Every structure, vibration and energy here is from DFT or beyond. ", "energies": "Final energies are single points by PySCF, in the def2-TZVPD basis with density fitting, in SMD's continuum of water at 25 °C, with SMD18's radii for Br and I and at least 2 Å for each metal. Elements past Kr have def2's scalar-relativistic core potentials, and there is no other relativity, no spin–orbit coupling and no counterpoise correction. The second continuum is C-PCM, with 1.2 times the van der Waals radii (1.32 Å for H, and at least 2.4 Å for metals) and no surface tensions. The values in a vacuum are on the same structures. There most ions with two or more negative charges don't bind their last electrons, which only the basis holds in. CCSD(T) is a composite estimate of its basis limit in a vacuum, with ωB97M-V's solvation energy added: Hartree–Fock in quadruple zeta, MP2's correlation extrapolated from triple and quadruple zeta (both by PySCF), and Psi4's DLPNO-CCSD(T) less its local MP2 in triple zeta, with its normal cut-offs, but for a tight one on pairs and looser ones on triples. The bases are jun-cc-pV(n+d)Z for H, B to F and Al to Cl, cc-pwCVnZ for the d block, and aug-cc-pwCVnZ less its highest diffuse shell for the heavier p block, with core potentials from Cu on. The d block's outer cores and the heavier p block's d shells are correlated, and other cores are frozen. On 14 small reactions of ours, the local approximation was 0.014 eV (0.6% of their mean size) from canonical CCSD(T) on average, and at most 0.04 eV (3%), and bound every complex a little too weakly.", "charges_and_bond_orders": "Charges, Wiberg's bond orders (both in intrinsic atomic orbitals) and frontier levels are ωB97M-V's in SMD. Atoms are numbered by their lines in that point's own structure, and angles are in degrees.", "free_energies": "A free energy adds to each method's energy the zero-point and thermal terms of a rigid rotor and harmonic oscillator, with Grimme's free-rotor entropy for soft modes, at 1 mol/L. Each state is the lowest arrangement that was found for it, with no symmetry number or entropy of conformers, so values are for one bond. Changes of conformer and of hydrogen bonds, the moves of protons away from an intermediate's centre or within the reactants' and products' complexes, and a metal's uptake of water are all taken to be fast.", "barriers_and_rates": "The barrier is the largest rise in free energy along the path, from the separate reactants, their complex, or any intermediate that is reached before that rise's top. B3LYP-D4, with estimated thermal terms, judges which minima off the path are so reached. But where such a minimum seemed deep enough to raise the barrier, and its way in lay within about 30 kJ/mol of that top, ωB97M-V at 25 °C settles it for all methods. Every method's barrier is along the path that is lowest by ωB97M-V, which needn't be its own lowest. Rates are Eyring's, with no tunnelling or recrossing. The continuum is that of pure water at 25 °C at every temperature, which is a rough stand-in for a hot or concentrated bath, and its own entropy is counted in the energy. Bringing molecules together costs a gas's entropy here, so a barrier from the separate reactants probably grows too fast with temperature, by roughly 15 kJ/mol in 100 K, and these rates give no reliable activation energy."}, "known_errors": "These calculations missed their check against measurements, in every method. On 31 measured rates of molecules in water, ωB97M-V's barriers are 13 kJ/mol (17%) off on average, which is over a hundredfold in rate. It orders 49 of 53 clearly different pairs of molecules' rates rightly, but its differences are about as far off as the measured ones are large. Against 19 etch rates of Si, Ge and their compounds, each taken as one site's barrier, it's 27 kJ/mol (30%) off, and orders only 16 of 21 clear pairs rightly, so it doesn't predict selectivities. Its 22 activation energies are 30 kJ/mol (51%) too low on average. No molecule tested an oxidation, fluoride's attack on Si, or any bond of Si or Ge but Si–O, and nothing tested HfO₂, ZrO₂, a low-k film or any III–V compound but AlN. For Si–N bonds, ωB97M-V's barriers are 38 kJ/mol (40%) too low on average against six etch rates of silicon nitride, and they wrongly make it faster than silica in dilute HF. Water's own path also runs in such a bath, so a barrier above water's doesn't mean that this etchant slows the step. In our own tests, three new searches in place of the one, with an earlier and less thorough way of following them up, moved 102 barriers by 4 kJ/mol (6%) on average, 13 of them by over 10, and by at most 26. Converging and vibrating the structures again in a triple-zeta basis on every atom moved 21 smaller cases' barriers by 1.2 kJ/mol (1.4%) on average, and by at most 4. The forces leave out the grid's response. Adding it, on a finer grid, moved 34 structures' free energies by 0.3 kJ/mol on average (0.4% of a typical barrier), and by at most 3.", "separate_reactants": {"about": "The zero of every level is the cluster alone at 1 mol/L, and the etchant together with its waters at 1 mol/L, each in the continuum.", "cluster": {"centre": "Si2", "centre's_charge": 1.85, "centre's_neighbours": [{"atoms": "Si2–N3", "group": "NH₂, which leaves", "length_ang": 1.702, "bond_order": 0.83, "charge": -1.07, "hydrogen_bonds_accepted": 0}, {"atoms": "Si2–N1", "group": "NH₂", "length_ang": 1.699, "bond_order": 0.83, "charge": -1.06, "hydrogen_bonds_accepted": 0, "angle_from_the_leaving_atom": 107}, {"atoms": "Si2–O4", "group": "OH", "length_ang": 1.661, "bond_order": 0.71, "charge": -0.93, "hydrogen_bonds_accepted": 0, "angle_from_the_leaving_atom": 106}, {"atoms": "Si2–O5", "group": "OH", "length_ang": 1.656, "bond_order": 0.71, "charge": -0.93, "hydrogen_bonds_accepted": 0, "angle_from_the_leaving_atom": 119}], "highest_filled_eV": -9.861, "lowest_empty_eV": 0.706}, "etchant_with_its_waters": {"molecules": "OH⁻ + 3 H₂O", "highest_filled_eV": -9.85}}, "mechanism": "associative: the centre takes a new group, and the bond breaks afterwards", "lowest_path_found": [{"point": "the reactants' complex", "molecules": "SiH₅N₂O₂⁻ + 4 H₂O", "free_energy_at_25_C_kJ_per_mol": {"ωB97M-V": 2.3, "PBE0-D3(BJ)": -2.7, "r²SCAN-D4": -3.7, "LC-ωPBE-D3(BJ)": 5.4, "CCSD(T)": 1.1, "ωB97M-V in C-PCM": 4.3}, "energy_without_thermal_terms_by_ωB97M-V_kJ_per_mol": -70.8, "centre": "Si2", "centre's_charge": 1.81, "centre's_neighbours": [{"atoms": "Si2–N5", "group": "NH₂, which leaves", "length_ang": 1.744, "bond_order": 0.71, "charge": -1.04, "hydrogen_bonds_accepted": 1}, {"atoms": "Si2–N1", "group": "NH₂", "length_ang": 1.742, "bond_order": 0.73, "charge": -1.03, "hydrogen_bonds_accepted": 1, "angle_from_the_leaving_atom": 110}, {"atoms": "Si2–O3", "group": "OH", "length_ang": 1.675, "bond_order": 0.69, "charge": -0.93, "hydrogen_bonds_accepted": 0, "angle_from_the_leaving_atom": 104}, {"atoms": "Si2–O4", "group": "O", "length_ang": 1.591, "bond_order": 0.96, "charge": -1.09, "hydrogen_bonds_accepted": 2, "angle_from_the_leaving_atom": 111}]}, {"point": "saddle 1", "what": "Between the two ends of its descents, Si2–O8 forms and H12 moves from O8 to O3.", "unstable_mode_per_cm": "131i", "that_mode_mostly_changes": ["Si2–O8"], "free_energy_at_25_C_kJ_per_mol": {"ωB97M-V": 48.0, "PBE0-D3(BJ)": 51.4, "r²SCAN-D4": 44.8, "LC-ωPBE-D3(BJ)": 54.3, "CCSD(T)": 51.6, "ωB97M-V in C-PCM": 48.7}, "energy_without_thermal_terms_by_ωB97M-V_kJ_per_mol": -18.8, "centre": "Si2", "centre's_charge": 1.82, "centre's_neighbours": [{"atoms": "Si2–N5", "group": "NH₂, which leaves", "length_ang": 1.718, "bond_order": 0.8, "charge": -1.06, "hydrogen_bonds_accepted": 0}, {"atoms": "Si2–N1", "group": "NH₂", "length_ang": 1.736, "bond_order": 0.74, "charge": -1.02, "hydrogen_bonds_accepted": 1, "angle_from_the_leaving_atom": 120}, {"atoms": "Si2–O3", "group": "OH", "length_ang": 1.667, "bond_order": 0.71, "charge": -0.93, "hydrogen_bonds_accepted": 0, "angle_from_the_leaving_atom": 113}, {"atoms": "Si2–O4", "group": "OH", "length_ang": 1.68, "bond_order": 0.68, "charge": -0.94, "hydrogen_bonds_accepted": 0, "angle_from_the_leaving_atom": 103}, {"atoms": "Si2–O8", "group": "OH", "length_ang": 2.54, "bond_order": 0.15, "charge": -0.92, "hydrogen_bonds_accepted": 2, "angle_from_the_leaving_atom": 79}]}, {"point": "intermediate 1", "what": "an adduct", "molecules": "SiH₇N₂O₃⁻ + 3 H₂O", "free_energy_at_25_C_kJ_per_mol": {"ωB97M-V": 24.2, "PBE0-D3(BJ)": 25.7, "r²SCAN-D4": 20.7, "LC-ωPBE-D3(BJ)": 29.8, "CCSD(T)": 23.5, "ωB97M-V in C-PCM": 27.1}, "energy_without_thermal_terms_by_ωB97M-V_kJ_per_mol": -62.9, "centre": "Si2", "centre's_charge": 1.79, "centre's_neighbours": [{"atoms": "Si2–N5", "group": "NH₂, which leaves", "length_ang": 1.776, "bond_order": 0.7, "charge": -1.0, "hydrogen_bonds_accepted": 1}, {"atoms": "Si2–N1", "group": "NH₂", "length_ang": 1.772, "bond_order": 0.7, "charge": -1.01, "hydrogen_bonds_accepted": 1, "angle_from_the_leaving_atom": 120}, {"atoms": "Si2–O3", "group": "OH", "length_ang": 1.792, "bond_order": 0.54, "charge": -0.98, "hydrogen_bonds_accepted": 0, "angle_from_the_leaving_atom": 91}, {"atoms": "Si2–O4", "group": "OH", "length_ang": 1.707, "bond_order": 0.67, "charge": -0.94, "hydrogen_bonds_accepted": 0, "angle_from_the_leaving_atom": 121}, {"atoms": "Si2–O7", "group": "OH", "length_ang": 1.8, "bond_order": 0.52, "charge": -0.92, "hydrogen_bonds_accepted": 1, "angle_from_the_leaving_atom": 88}]}, {"point": "saddle 2", "what": "Between the two ends of its descents, H16 moves from O7 to N1.", "unstable_mode_per_cm": "827i", "that_mode_mostly_changes": ["N1–H16", "O7–H16"], "free_energy_at_25_C_kJ_per_mol": {"ωB97M-V": 35.9, "PBE0-D3(BJ)": 33.8, "r²SCAN-D4": 25.7, "LC-ωPBE-D3(BJ)": 39.0, "CCSD(T)": 35.6, "ωB97M-V in C-PCM": 37.4}, "energy_without_thermal_terms_by_ωB97M-V_kJ_per_mol": -42.6, "centre": "Si2", "centre's_charge": 1.79, "centre's_neighbours": [{"atoms": "Si2–N5", "group": "NH₂, which leaves", "length_ang": 1.756, "bond_order": 0.72, "charge": -1.02, "hydrogen_bonds_accepted": 1}, {"atoms": "Si2–N1", "group": "NH₂", "length_ang": 1.883, "bond_order": 0.54, "charge": -0.91, "hydrogen_bonds_accepted": 1, "angle_from_the_leaving_atom": 90}, {"atoms": "Si2–O3", "group": "OH", "length_ang": 1.787, "bond_order": 0.57, "charge": -0.97, "hydrogen_bonds_accepted": 0, "angle_from_the_leaving_atom": 88}, {"atoms": "Si2–O4", "group": "OH", "length_ang": 1.715, "bond_order": 0.64, "charge": -0.89, "hydrogen_bonds_accepted": 1, "angle_from_the_leaving_atom": 122}, {"atoms": "Si2–O6", "group": "OH", "length_ang": 1.709, "bond_order": 0.67, "charge": -0.94, "hydrogen_bonds_accepted": 0, "angle_from_the_leaving_atom": 122}], "other_changing_bonds": [{"atoms": "N1–H16", "length_ang": 1.368, "bond_order": 0.39}, {"atoms": "O7–H16", "length_ang": 1.166, "bond_order": 0.48}]}, {"point": "intermediate 2", "what": "an adduct", "molecules": "SiH₈N₂O₃ + OH⁻ + 2 H₂O", "free_energy_at_25_C_kJ_per_mol": {"ωB97M-V": 10.2, "PBE0-D3(BJ)": 12.7, "r²SCAN-D4": 3.6, "LC-ωPBE-D3(BJ)": 14.6, "CCSD(T)": 11.3, "ωB97M-V in C-PCM": 11.8}, "energy_without_thermal_terms_by_ωB97M-V_kJ_per_mol": -69.2, "centre": "Si2", "centre's_charge": 1.8, "centre's_neighbours": [{"atoms": "Si2–N5", "group": "NH₂, which leaves", "length_ang": 1.725, "bond_order": 0.8, "charge": -1.05, "hydrogen_bonds_accepted": 0}, {"atoms": "Si2–N1", "group": "NH₃", "length_ang": 2.062, "bond_order": 0.36, "charge": -0.77, "hydrogen_bonds_accepted": 0, "angle_from_the_leaving_atom": 86}, {"atoms": "Si2–O3", "group": "OH", "length_ang": 1.729, "bond_order": 0.63, "charge": -1.0, "hydrogen_bonds_accepted": 0, "angle_from_the_leaving_atom": 95}, {"atoms": "Si2–O4", "group": "OH", "length_ang": 1.684, "bond_order": 0.68, "charge": -0.94, "hydrogen_bonds_accepted": 1, "angle_from_the_leaving_atom": 122}, {"atoms": "Si2–O6", "group": "OH", "length_ang": 1.699, "bond_order": 0.66, "charge": -0.94, "hydrogen_bonds_accepted": 0, "angle_from_the_leaving_atom": 120}]}, {"point": "saddle 3", "what": "Between the two ends of its descents, H13 moves from O4 to O9.", "unstable_mode_per_cm": "674i", "that_mode_mostly_changes": ["O9–H13", "O4–H13"], "free_energy_at_25_C_kJ_per_mol": {"ωB97M-V": 17.6, "PBE0-D3(BJ)": 18.6, "r²SCAN-D4": 8.4, "LC-ωPBE-D3(BJ)": 20.6, "CCSD(T)": 19.8, "ωB97M-V in C-PCM": 25.8}, "energy_without_thermal_terms_by_ωB97M-V_kJ_per_mol": -56.7, "centre": "Si2", "centre's_charge": 1.79, "centre's_neighbours": [{"atoms": "Si2–N5", "group": "NH₂, which leaves", "length_ang": 1.728, "bond_order": 0.79, "charge": -1.05, "hydrogen_bonds_accepted": 0}, {"atoms": "Si2–N1", "group": "NH₃", "length_ang": 2.083, "bond_order": 0.35, "charge": -0.76, "hydrogen_bonds_accepted": 0, "angle_from_the_leaving_atom": 86}, {"atoms": "Si2–O3", "group": "OH", "length_ang": 1.742, "bond_order": 0.61, "charge": -0.99, "hydrogen_bonds_accepted": 0, "angle_from_the_leaving_atom": 94}, {"atoms": "Si2–O4", "group": "OH", "length_ang": 1.654, "bond_order": 0.77, "charge": -1.0, "hydrogen_bonds_accepted": 1, "angle_from_the_leaving_atom": 124}, {"atoms": "Si2–O6", "group": "OH", "length_ang": 1.717, "bond_order": 0.62, "charge": -0.9, "hydrogen_bonds_accepted": 1, "angle_from_the_leaving_atom": 118}], "other_changing_bonds": [{"atoms": "O4–H13", "length_ang": 1.155, "bond_order": 0.48}, {"atoms": "O9–H13", "length_ang": 1.281, "bond_order": 0.38}]}, {"point": "intermediate 3", "what": "an adduct", "molecules": "SiH₇N₂O₃⁻ + 3 H₂O", "free_energy_at_25_C_kJ_per_mol": {"ωB97M-V": 3.8, "PBE0-D3(BJ)": 5.7, "r²SCAN-D4": -1.9, "LC-ωPBE-D3(BJ)": 8.1, "CCSD(T)": 5.5, "ωB97M-V in C-PCM": 12.7}, "energy_without_thermal_terms_by_ωB97M-V_kJ_per_mol": -72.3, "note": "It's the same molecule as intermediate 4, but for its conformer and any protons away from the centre, with a like group named as the one that leaves. So no saddle need be crossed between them.", "centre": "Si2", "centre's_charge": 1.78, "centre's_neighbours": [{"atoms": "Si2–N5", "group": "NH₂, which leaves", "length_ang": 1.76, "bond_order": 0.71, "charge": -1.01, "hydrogen_bonds_accepted": 1}, {"atoms": "Si2–N1", "group": "NH₃", "length_ang": 2.181, "bond_order": 0.29, "charge": -0.77, "hydrogen_bonds_accepted": 0, "angle_from_the_leaving_atom": 84}, {"atoms": "Si2–O3", "group": "OH", "length_ang": 1.754, "bond_order": 0.59, "charge": -0.97, "hydrogen_bonds_accepted": 0, "angle_from_the_leaving_atom": 92}, {"atoms": "Si2–O4", "group": "OH", "length_ang": 1.703, "bond_order": 0.66, "charge": -0.94, "hydrogen_bonds_accepted": 0, "angle_from_the_leaving_atom": 117}, {"atoms": "Si2–O7", "group": "O", "length_ang": 1.616, "bond_order": 0.88, "charge": -1.1, "hydrogen_bonds_accepted": 2, "angle_from_the_leaving_atom": 122}]}, {"point": "intermediate 4", "what": "an adduct", "molecules": "SiH₇N₂O₃⁻ + 3 H₂O", "free_energy_at_25_C_kJ_per_mol": {"ωB97M-V": 3.6, "PBE0-D3(BJ)": 5.5, "r²SCAN-D4": -2.0, "LC-ωPBE-D3(BJ)": 8.0, "CCSD(T)": 5.4, "ωB97M-V in C-PCM": 12.6}, "energy_without_thermal_terms_by_ωB97M-V_kJ_per_mol": -72.2, "note": "It's the same molecule as intermediate 3, but for its conformer and any protons away from the centre, with a like group named as the one that leaves. So no saddle need be crossed between them.", "centre": "Si2", "centre's_charge": 1.78, "centre's_neighbours": [{"atoms": "Si2–N5", "group": "NH₃, which leaves", "length_ang": 2.177, "bond_order": 0.29, "charge": -0.77, "hydrogen_bonds_accepted": 0}, {"atoms": "Si2–N1", "group": "NH₂", "length_ang": 1.76, "bond_order": 0.71, "charge": -1.01, "hydrogen_bonds_accepted": 1, "angle_from_the_leaving_atom": 84}, {"atoms": "Si2–O3", "group": "OH", "length_ang": 1.703, "bond_order": 0.66, "charge": -0.94, "hydrogen_bonds_accepted": 0, "angle_from_the_leaving_atom": 81}, {"atoms": "Si2–O4", "group": "O", "length_ang": 1.617, "bond_order": 0.88, "charge": -1.1, "hydrogen_bonds_accepted": 2, "angle_from_the_leaving_atom": 87}, {"atoms": "Si2–O6", "group": "OH", "length_ang": 1.754, "bond_order": 0.59, "charge": -0.97, "hydrogen_bonds_accepted": 0, "angle_from_the_leaving_atom": 173}]}, {"point": "saddle 4", "what": "Between the two ends of its descents, Si2–N5 breaks.", "unstable_mode_per_cm": "152i", "that_mode_mostly_changes": ["Si2–N5"], "free_energy_at_25_C_kJ_per_mol": {"ωB97M-V": 5.5, "PBE0-D3(BJ)": 8.4, "r²SCAN-D4": 0.3, "LC-ωPBE-D3(BJ)": 12.3, "CCSD(T)": 7.6, "ωB97M-V in C-PCM": 10.4}, "energy_without_thermal_terms_by_ωB97M-V_kJ_per_mol": -71.4, "centre": "Si2", "centre's_charge": 1.8, "centre's_neighbours": [{"atoms": "Si2–N5", "group": "NH₃, which leaves", "length_ang": 2.365, "bond_order": 0.22, "charge": -0.79, "hydrogen_bonds_accepted": 0}, {"atoms": "Si2–N1", "group": "NH₂", "length_ang": 1.754, "bond_order": 0.71, "charge": -1.02, "hydrogen_bonds_accepted": 1, "angle_from_the_leaving_atom": 81}, {"atoms": "Si2–O3", "group": "OH", "length_ang": 1.693, "bond_order": 0.67, "charge": -0.94, "hydrogen_bonds_accepted": 0, "angle_from_the_leaving_atom": 79}, {"atoms": "Si2–O4", "group": "O", "length_ang": 1.609, "bond_order": 0.9, "charge": -1.08, "hydrogen_bonds_accepted": 2, "angle_from_the_leaving_atom": 84}, {"atoms": "Si2–O6", "group": "OH", "length_ang": 1.731, "bond_order": 0.62, "charge": -0.96, "hydrogen_bonds_accepted": 0, "angle_from_the_leaving_atom": 174}]}, {"point": "the products' complex", "molecules": "SiH₄NO₃⁻ + NH₃ + 3 H₂O", "free_energy_at_25_C_kJ_per_mol": {"ωB97M-V": -48.1, "PBE0-D3(BJ)": -49.7, "r²SCAN-D4": -56.2, "LC-ωPBE-D3(BJ)": -43.5, "CCSD(T)": -48.9, "ωB97M-V in C-PCM": -41.4}, "energy_without_thermal_terms_by_ωB97M-V_kJ_per_mol": -118.3, "centre": "Si2", "centre's_charge": 1.83, "centre's_neighbours": [{"atoms": "Si2–N5", "group": "NH₃, which leaves", "length_ang": 3.717, "bond_order": 0, "charge": -0.83, "hydrogen_bonds_accepted": 1}, {"atoms": "Si2–N1", "group": "NH₂", "length_ang": 1.743, "bond_order": 0.71, "charge": -1.03, "hydrogen_bonds_accepted": 1}, {"atoms": "Si2–O3", "group": "OH", "length_ang": 1.653, "bond_order": 0.73, "charge": -0.98, "hydrogen_bonds_accepted": 0}, {"atoms": "Si2–O4", "group": "OH", "length_ang": 1.676, "bond_order": 0.68, "charge": -0.94, "hydrogen_bonds_accepted": 0}, {"atoms": "Si2–O8", "group": "O", "length_ang": 1.591, "bond_order": 0.95, "charge": -1.1, "hydrogen_bonds_accepted": 2}]}], "barrier": {"at_25_C_kJ_per_mol": {"ωB97M-V": 48.0, "PBE0-D3(BJ)": 54.1, "r²SCAN-D4": 48.5, "LC-ωPBE-D3(BJ)": 54.3, "CCSD(T)": 51.6, "ωB97M-V in C-PCM": 48.7}, "range_over_the_methods_kJ_per_mol": 6.3, "that_range_as_percent_of_ωB97M-V's_barrier": 13, "by_ωB97M-V_it_runs": "from the separate reactants to saddle 1", "its_parts_by_ωB97M-V_kJ_per_mol": {"energy_in_a_vacuum": -74.3, "the_continuum": 55.5, "zero_point_energy": 12.6, "thermal_enthalpy": -2.8, "minus_T_times_entropy": 57.1}, "the_same_rise_by_the_structures'_B3LYP-D4_kJ_per_mol": 54.9}, "rates": [{"celsius": 25, "barrier_by_ωB97M-V_kJ_per_mol": 48.0, "log10_of_the_rate_per_second_with_1_mol_per_L_of_etchant": {"ωB97M-V": 4.4, "PBE0-D3(BJ)": 3.3, "r²SCAN-D4": 4.3, "LC-ωPBE-D3(BJ)": 3.3, "CCSD(T)": 3.8, "ωB97M-V in C-PCM": 4.3}, "log10_of_the_dilute_rate_constant_from_the_separate_reactants_by_ωB97M-V_L_per_mol_s": 4.4}, {"celsius": 80, "barrier_by_ωB97M-V_kJ_per_mol": 58.7, "log10_of_the_rate_per_second_with_1_mol_per_L_of_etchant": {"ωB97M-V": 4.2, "PBE0-D3(BJ)": 3.7, "r²SCAN-D4": 4.7, "LC-ωPBE-D3(BJ)": 3.3, "CCSD(T)": 3.7, "ωB97M-V in C-PCM": 4.1}}], "net_reaction": {"about": "That bond's reaction with the neutral reagent, between separate molecules in the continuum with no explicit water, each at 1 mol/L but for water, which is pure. Against eight measured equilibria, ωB97M-V's net reactions are 28 kJ/mol (109%) too favourable for the four in which HF replaces a borate's OH, and 6 (47%) off on average for the rest.", "smiles": "N[Si](N)(O)O + O >> N + N[Si](O)(O)O", "free_energy_at_25_C_kJ_per_mol": {"ωB97M-V": -47.7, "PBE0-D3(BJ)": -45.5, "r²SCAN-D4": -50.4, "LC-ωPBE-D3(BJ)": -44.7, "CCSD(T)": -47.5, "ωB97M-V in C-PCM": -53.0}, "energy_without_thermal_terms_by_ωB97M-V_kJ_per_mol": -37.2}, "other_saddles_or_held_points": {"about": "These are the structures' own B3LYP-D4 energies, with no thermal terms, above the reactants' complex. None is on the paths above.", "list": [{"between": ["intermediate 1", "an adduct"], "is_a_saddle": true, "energy_kJ_per_mol": 50.4, "changing_bonds_ang": ["N–H 1.24", "O–H 1.29"]}, {"between": ["the reactants' complex", "intermediate 4"], "is_a_saddle": true, "energy_kJ_per_mol": 66.5, "changing_bonds_ang": ["Si–O 2.21", "O–H 1.51", "O–H 1.04"]}, {"between": ["the reactants' complex", "intermediate 3"], "is_a_saddle": true, "energy_kJ_per_mol": 73.7, "changing_bonds_ang": ["Si–O 2.29", "O–H 1.02", "O–H 1.57", "O–H 1.51", "O–H 1.04"]}]}, "starts_in_the_search": 8210, "series": ["Si–NH₂, with NH₂ or OH on the centre, in which what changes is the number of OH groups on the centre", "Si(NH₂)(OH)₂–NH₂ with each etchant"], "structures_ang": {"the separate cluster": ["N -1.105 -0.636 -1.033", "Si 0.102 0.155 -0.137", "N -0.211 -0.137 1.510", "O 1.692 -0.255 -0.388", "O 0.032 1.710 -0.703", "H -1.386 -1.586 -0.805", "H -1.252 -0.430 -2.019", "H -1.145 -0.020 1.897", "H 0.505 0.013 2.217", "H 1.991 -1.107 -0.038", "H 0.778 2.294 -0.502"], "the reactants' complex": ["N -1.200 -2.057 -0.294", "Si -0.917 -0.421 0.231", "O -2.351 0.111 0.915", "O -0.407 0.479 -0.978", "N 0.220 -0.416 1.553", "O 1.884 -0.160 -2.073", "O 0.528 2.365 2.146", "O 1.344 -2.841 -1.346", "O 0.001 3.024 -0.550", "H -1.482 -2.722 0.428", "H -1.831 -2.169 -1.090", "H 1.009 0.115 -1.642", "H 0.349 2.727 1.250", "H -2.339 1.009 1.278", "H 1.167 -0.721 1.325", "H -0.071 -0.899 2.405", "H 1.663 -1.957 -1.634", "H 2.571 0.258 -1.534", "H 0.444 1.385 2.009", "H 0.450 -2.639 -0.966", "H -0.190 2.047 -0.740", "H -0.841 3.480 -0.693"], "saddle 1": ["N -1.923 -0.416 -0.356", "Si -0.614 -1.199 0.472", "O -0.576 -1.030 2.130", "O -1.136 -2.787 0.298", "N 0.947 -1.230 -0.243", "O 0.768 2.152 -1.524", "O -0.918 0.399 -2.902", "O 0.126 1.211 0.782", "O 2.361 1.128 2.119", "H -2.797 -0.942 -0.379", "H -2.115 0.546 -0.086", "H -0.240 -0.143 2.346", "H -0.544 -3.466 0.650", "H 1.075 -1.860 -1.033", "H 1.425 -0.350 -0.412", "H 1.720 1.999 -1.613", "H -0.263 1.036 -2.533", "H -1.323 0.018 -2.082", "H -0.542 1.791 1.174", "H 0.521 1.789 -0.591", "H 2.569 0.184 2.172", "H 1.480 1.169 1.612"], "intermediate 1": ["N 0.112 1.642 0.232", "Si 1.012 0.468 -0.743", "O 0.238 1.054 -2.249", "O 2.529 0.915 -1.386", "N 0.345 -1.158 -0.999", "O 0.097 -0.956 2.670", "O 1.837 -0.172 0.723", "O -2.102 0.467 1.472", "O -2.304 -1.602 -0.385", "H 0.531 1.921 1.119", "H -0.214 2.474 -0.258", "H -0.720 0.926 -2.260", "H 2.434 1.345 -2.247", "H 0.258 -1.422 -1.980", "H 0.824 -1.910 -0.503", "H -0.727 -0.506 2.389", "H 0.752 -0.685 1.974", "H 2.431 0.475 1.126", "H -2.327 -0.280 0.872", "H -1.352 0.921 0.988", "H -2.328 -2.477 0.032", "H -1.328 -1.440 -0.588"], "saddle 2": ["N 0.808 0.769 -0.815", "Si -0.596 1.071 0.402", "O -1.925 1.276 1.579", "O -1.529 -0.020 -0.537", "N 0.424 0.536 1.728", "O -0.666 2.705 -0.093", "O 1.664 -1.607 -1.013", "O 0.670 -2.292 1.446", "O -0.705 -1.953 -2.337", "H 1.597 1.392 -0.620", "H 0.514 1.011 -1.764", "H -2.763 1.557 1.186", "H -2.386 -0.223 -0.139", "H 0.143 0.799 2.670", "H 1.433 0.635 1.631", "H 1.303 -0.503 -0.906", "H 2.587 -1.580 -1.303", "H 1.104 -2.206 0.563", "H -1.304 3.220 0.422", "H 0.489 -1.341 1.661", "H -1.089 -1.264 -1.747", "H 0.227 -1.984 -2.014"], "intermediate 2": ["N 0.751 1.987 -1.390", "Si 0.103 0.032 -1.302", "O -0.474 -1.596 -1.224", "O 0.789 0.068 0.236", "N 1.054 -0.230 -2.717", "O -1.428 0.759 -1.420", "O -0.468 1.559 2.208", "O -1.377 -0.878 3.258", "O -0.057 -2.106 1.418", "H 0.345 2.532 -0.626", "H 1.767 2.062 -1.296", "H -0.402 -1.966 -0.308", "H 0.582 -0.777 0.755", "H 1.470 0.496 -3.293", "H 1.039 -1.130 -3.185", "H 0.493 2.462 -2.260", "H 0.013 1.145 1.453", "H -0.835 0.775 2.677", "H -1.000 -1.101 4.121", "H -2.126 0.089 -1.391", "H 0.592 -2.761 1.711", "H -0.830 -1.419 2.574"], "saddle 3": ["N -1.523 1.114 -0.316", "Si -0.088 -0.236 -0.990", "O 1.021 -1.462 -1.540", "O 1.022 0.766 -0.284", "N -0.769 0.019 -2.558", "O -0.922 -1.295 0.074", "O 0.668 1.387 2.319", "O -1.294 -0.648 2.695", "O 3.270 -0.148 -0.469", "H -1.385 2.041 -0.725", "H -2.485 0.831 -0.523", "H 1.931 -1.257 -1.236", "H 2.105 0.366 -0.335", "H -1.466 0.717 -2.794", "H -0.317 -0.367 -3.380", "H -1.460 1.233 0.698", "H 0.820 1.186 1.355", "H 0.001 0.719 2.582", "H -0.973 -1.390 3.229", "H -1.173 -0.937 1.754", "H -0.524 -2.177 0.042", "H 3.543 -0.463 0.404"], "intermediate 3": ["N -0.199 0.324 -1.569", "Si 0.858 0.582 0.322", "O 1.884 0.809 1.725", "O 1.135 2.124 -0.344", "N 1.846 -0.748 -0.275", "O 0.382 -3.134 0.160", "O -0.565 0.340 1.051", "O -2.007 -1.742 0.634", "O -2.510 1.942 0.381", "H -0.604 -0.612 -1.640", "H 0.352 0.483 -2.416", "H 1.364 1.078 2.494", "H 1.699 2.651 0.240", "H -0.517 -2.764 0.311", "H 2.746 -0.852 0.191", "H 0.936 -2.317 0.028", "H 1.984 -0.841 -1.279", "H -2.135 2.834 0.346", "H -1.437 -0.898 0.773", "H -2.500 -1.584 -0.183", "H -1.731 1.343 0.640", "H -0.980 0.982 -1.591"], "intermediate 4": ["N -0.939 1.754 -0.248", "Si -1.036 -0.002 -0.328", "O -2.230 -0.764 0.618", "O 0.202 -0.914 -0.826", "N -0.040 0.094 1.605", "O -1.988 0.045 -1.801", "O 1.698 2.493 -0.974", "O 0.711 -3.068 0.550", "O 2.641 -0.127 -0.636", "H -0.975 2.203 0.665", "H -1.570 2.244 -0.880", "H 0.479 -2.234 0.017", "H 2.156 1.629 -0.861", "H -3.007 -0.975 0.081", "H -0.555 0.570 2.351", "H 0.135 -0.861 1.924", "H 1.666 -0.446 -0.681", "H -1.756 -0.690 -2.384", "H 0.754 2.269 -0.750", "H -0.142 -3.477 0.754", "H 0.873 0.548 1.527", "H 2.923 -0.295 0.275"], "saddle 4": ["N -0.936 1.248 1.001", "Si -1.087 -0.067 -0.151", "O -2.437 -1.067 0.064", "O 0.214 -0.713 -0.840", "N -0.418 -1.321 1.739", "O -1.731 0.907 -1.429", "O 1.825 1.827 1.242", "O 0.479 -0.093 -3.336", "O 2.551 -0.691 0.221", "H -1.135 1.051 1.980", "H -1.428 2.098 0.730", "H 0.422 -0.344 -2.348", "H 0.846 1.672 1.146", "H -3.114 -0.878 -0.602", "H -1.044 -1.315 2.547", "H -0.336 -2.292 1.433", "H 1.619 -0.724 -0.208", "H -1.272 0.755 -2.270", "H 2.212 0.988 0.906", "H 1.091 0.656 -3.370", "H 0.507 -1.037 2.069", "H 3.171 -0.661 -0.522"], "the products' complex": ["N -1.989 -1.187 -0.668", "Si -0.496 -1.534 0.161", "O -0.554 -0.736 1.607", "O -0.561 -3.158 0.571", "N 0.258 1.867 1.456", "O 0.886 1.097 -2.044", "O 2.978 -0.495 0.551", "O 0.765 -1.166 -0.736", "O -1.827 1.551 -1.429", "H -2.841 -1.346 -0.129", "H -2.106 -1.639 -1.577", "H -0.264 0.231 1.576", "H 0.215 -3.508 1.033", "H 1.021 2.112 2.091", "H -0.488 2.548 1.616", "H 1.571 1.620 -1.603", "H 2.690 0.082 1.272", "H 2.127 -0.759 0.083", "H 0.849 0.224 -1.531", "H 0.600 2.025 0.506", "H -1.959 0.611 -1.137", "H -0.875 1.563 -1.671"]}, "run_times": ["search by a learned potential (OrbMol-v2) plus a model of solvation, 4 runs (11 to 22 atoms): 59 to 1,729 s each on 16 vCPUs (AMD EPYC, Intel Xeon).", "convergence of saddles, with the descents to their ends, by B3LYP-D4 in C-PCM water, in PySCF, 7 runs (22 atoms): 208 to 558 s each on 8 vCPUs (AMD EPYC).", "relaxation of the lowest candidates by B3LYP-D4 in C-PCM water, in PySCF, 7 runs (22 atoms): 34 to 327 s each on 8 vCPUs (AMD EPYC).", "vibrations by B3LYP-D4 in C-PCM water, in PySCF, 10 runs (22 atoms): 274 to 451 s each on 16 vCPUs (AMD EPYC, Intel Xeon).", "def2-TZVPD single points in PySCF, in four functionals in SMD water, and in ωB97M-V also in C-PCM and a vacuum, 17 runs (3 to 22 atoms): 14 to 676 s each on 4 vCPUs (AMD EPYC, Intel Xeon).", "relaxation of the lowest candidates by B3LYP-D4 in C-PCM water, in PySCF, 5 runs (3 to 11 atoms): 17 to 113 s each on 4 vCPUs (AMD EPYC, Intel Xeon).", "vibrations by B3LYP-D4 in C-PCM water, in PySCF, 5 runs (3 to 11 atoms): 7 to 155 s each on 4 vCPUs (AMD EPYC).", "search by a learned potential (OrbMol-v2) plus a model of solvation, 3 runs (3 to 10 atoms): 10 to 237 s each on 4 vCPUs (AMD EPYC)."]}